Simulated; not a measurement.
{"material": "amorphous SiO₂/largely crystalline HfO₂ with an oxide layer of 75% Bi and 25% La", "family": "dipole layers between amorphous silica and largely crystalline hafnia", "design": {"dopant": "La", "codopant": "Bi", "share": 75}, "added_cations_1e14_per_cm2": {"Bi": 5.44, "La": 1.81}, "method": "Learned potentials made this structure. NEP89 quenched the two films, and PET-MAD relaxed them, and then, with every mass set to 25 u, melted the middle of the stack at 5000 K, held it at 3200 K for 4.5 ps, cooled it to 1400 K in 9 ps and then to 100 K, and relaxed it. r²SCAN at 500 eV (PAW, Γ point, dipole correction) then relaxed it for up to 12 steps, towards 0.12 eV/Å. Atoms tagged 0 stayed where the potentials put them, and those tagged 2 moved as one body. The undoped stacks' and crystalline oxides' values were calculated beforehand in the DFT code, with the same PAW files. A threshold shift is the vacuum step of a blank, which is the same stack with a layer of HfO₂, less this stack's.", "check_against_measurements": "This method missed its check: for six elements, differences between mean shifts were 0.32 V off, where 0.25 was allowed and predicting no change gives 0.44. That supports a large change's direction, and not its size. The other quantities are unchecked. No measured shift was compared for Bi.", "limits": "There is no silicon channel, gate metal or fixed charge, and the layer was put at the interface by hand. The potentials have no explicit long-range electrostatics. PET-MAD's energies favour large dipoles more than r²SCAN's do, so it probably exaggerates differences between layers. The slab's free faces can set its gap. The melt's height is fixed by an assumed volume for each oxide, which the added thickness mostly repeats.", "note": "This is one small glass. Its step scatters from glass to glass by 0.6 to 1.2 V, depending on the layer, so only the mean of many is a prediction. A state's shares are as the DFT code divides it among the atoms, and another division would give other shares.", "zero_of_the_shifts": "The blank only adds HfO₂ to HfO₂, which should shift nothing, yet its vacuum step lies 0.26 ± 0.05 V from that of the stack with no layer, for an unknown cause. So the zero of these shifts is unsure by about that much, and those from the blank were mostly more negative than the measured ones.", "threshold_shift_of_all_cells_V": {"mean": -0.705, "standard_error": 0.06, "cells": 126, "mean_from_the_stack_with_no_layer": -0.448}, "r2SCAN": {"vacuum_step_hafnia_less_silica_eV": -1.612, "slab_gap_eV": 3.679, "highest_filled_state_shares": {"O": 0.87, "Si": 0.01, "Hf": 0.02, "Bi": 0.09, "La": 0.0}, "lowest_empty_state_shares": {"O": 0.44, "Si": 0.01, "Hf": 0.05, "Bi": 0.49, "La": 0.02}, "threshold_shift_V": 0.274, "largest_force_left_eV_per_angstrom": 0.049, "dopants": {"Bi": {"effective_coordination_number": 3.67, "oxygen_bond_angstrom": 2.187, "share_of_its_oxygens_on_Si": 0.39, "share_of_its_oxygens_on_Hf": 0.44}, "La": {"effective_coordination_number": 7.11, "oxygen_bond_angstrom": 2.512, "share_of_its_oxygens_on_Si": 0.33, "share_of_its_oxygens_on_Hf": 0.5}}, "Si_O_Si_bridges": 45, "oxygens_on_one_Si": 7, "O_O_bonds": 0}, "structure_from_the_learned_potentials": {"cell_angstrom": [10.5, 10.5, 30.0], "elements": "O Si O O O O Si O O O Si O O O Si O O Si O Si O Si O O O Si O Si Si O Si Si O O O O Si O O O O O Si O O O O O Si Si Si Si O O O O O O O O Si O O Si Si Si O O Si O Si O Hf O O O Hf Hf Hf O O O Hf Hf O O O Hf Hf O O Hf O O O O Hf O O Hf Hf Hf O O O O O O Hf O Hf O O O O O Hf O Hf Hf O Hf O Hf O O O O O O Hf O Hf O O O O O Hf Hf O O O O O Bi O O O La Bi Bi O O Bi Bi O Bi La O O O O O", "tags": "10101111011001011011101010001011110111000010000100101010010000010110110022222221112212211212111112211222112221112121212121212121221122121211121111111111111111111111", "positions_angstrom": [[8.024, 0.086, 13.339], [9.276, 6.598, 8.986], [1.221, 10.255, 10.414], [2.996, 5.014, 5.269], [6.678, 1.991, 11.161], [7.648, 8.027, 12.744], [9.099, 5.178, 11.653], [0.37, 0.671, 12.996], [1.563, 6.036, 7.0], [8.716, 6.208, 10.449], [0.076, 0.491, 11.362], [9.256, 2.443, 7.554], [2.486, 1.594, 8.994], [2.729, 3.234, 15.74], [8.118, 1.306, 7.443], [9.245, 1.215, 10.676], [5.073, 3.83, 12.176], [5.619, 5.34, 8.54], [3.537, 0.431, 11.44], [2.704, 0.294, 10.018], [7.224, 6.22, 14.714], [3.418, 9.474, 7.523], [6.792, 2.458, 13.714], [8.483, 7.932, 8.468], [7.312, 9.959, 10.886], [4.455, 5.193, 5.972], [5.246, 6.572, 5.61], [1.819, 4.564, 6.337], [6.736, 0.82, 14.034], [4.248, 5.209, 7.63], [3.991, 10.17, 12.832], [1.103, 3.556, 10.425], [5.417, 0.263, 13.304], [10.497, 4.477, 11.234], [0.328, 7.123, 8.933], [3.637, 6.015, 12.238], [8.193, 9.434, 12.155], [2.663, 4.132, 10.71], [0.644, 3.569, 8.841], [4.739, 2.2, 7.686], [10.146, 8.079, 6.559], [4.772, 8.794, 6.948], [8.329, 7.01, 13.851], [6.522, 4.073, 8.021], [7.016, 1.912, 6.409], [3.622, 9.763, 9.126], [6.17, 6.789, 8.068], [9.765, 9.454, 11.787], [5.922, 2.996, 6.93], [5.887, 7.631, 6.695], [7.663, 0.973, 10.388], [8.675, 8.676, 7.042], [4.093, 8.559, 12.682], [8.685, 10.321, 7.091], [1.036, 2.128, 11.184], [0.257, 4.085, 6.234], [2.465, 3.141, 6.858], [9.31, 6.009, 13.024], [2.119, 8.528, 7.376], [7.323, 1.287, 8.858], [10.026, 3.853, 7.687], [3.101, 0.407, 6.79], [5.366, 3.873, 5.67], [3.507, 7.189, 13.376], [0.922, 7.451, 7.439], [6.589, 3.174, 12.232], [2.039, 7.491, 13.956], [9.201, 5.213, 8.088], [4.07, 4.802, 11.258], [5.094, 5.272, 10.069], [3.167, 1.871, 7.538], [7.318, 8.254, 6.205], [9.654, 2.549, 23.201], [8.299, 9.553, 24.662], [3.048, 6.049, 24.671], [8.298, 6.048, 24.663], [9.666, 6.048, 23.194], [6.997, 4.296, 24.3], [9.666, 9.55, 23.193], [9.454, 6.181, 21.063], [4.072, 0.738, 19.125], [10.461, 2.907, 17.224], [1.752, 7.798, 24.301], [7.003, 7.799, 24.293], [9.893, 7.881, 19.018], [8.24, 0.813, 22.711], [5.849, 2.551, 24.729], [0.139, 2.606, 19.288], [8.264, 8.01, 20.424], [2.99, 4.291, 22.72], [1.043, 1.0, 15.433], [1.744, 0.801, 24.308], [9.479, 4.505, 19.136], [4.117, 9.552, 21.05], [6.593, 3.982, 19.538], [6.896, 9.478, 20.931], [5.512, 9.679, 19.375], [0.596, 2.549, 24.731], [5.519, 4.297, 22.916], [5.222, 2.52, 19.096], [2.759, 4.232, 20.626], [4.414, 6.049, 23.199], [0.27, 4.296, 22.918], [5.858, 6.054, 24.721], [1.51, 2.494, 20.832], [9.113, 2.595, 20.935], [3.002, 7.801, 22.717], [5.518, 0.803, 22.917], [4.402, 2.55, 23.208], [9.57, 0.788, 19.1], [2.667, 0.744, 20.553], [4.187, 5.963, 21.039], [5.859, 9.548, 24.723], [1.533, 1.065, 18.698], [5.529, 7.801, 22.905], [4.989, 2.402, 17.219], [6.997, 0.802, 24.3], [4.781, 9.503, 17.311], [4.413, 9.551, 23.201], [0.397, 9.712, 18.483], [3.04, 2.552, 24.689], [2.916, 7.747, 20.577], [8.241, 4.29, 22.712], [8.174, 4.547, 20.602], [0.607, 6.053, 24.725], [1.685, 9.434, 20.203], [3.048, 9.552, 24.673], [4.107, 2.542, 21.018], [0.27, 0.803, 22.918], [2.989, 0.813, 22.722], [5.391, 5.799, 19.28], [2.031, 7.134, 18.773], [1.745, 4.296, 24.307], [8.29, 2.551, 24.68], [1.639, 6.05, 21.024], [0.281, 7.8, 22.908], [5.518, 6.074, 17.284], [8.254, 7.801, 22.707], [8.219, 0.638, 20.616], [0.386, 6.078, 19.49], [9.459, 9.57, 21.086], [0.606, 9.546, 24.724], [4.538, 7.749, 19.239], [7.047, 6.334, 20.317], [6.884, 0.492, 15.602], [5.566, 5.142, 15.408], [1.427, 4.32, 19.021], [6.628, 1.054, 19.454], [4.059, 4.291, 19.071], [0.686, 9.226, 14.543], [1.813, 2.126, 13.606], [7.669, 9.049, 16.453], [9.204, 7.924, 14.865], [7.797, 4.217, 11.931], [9.616, 1.749, 15.677], [3.469, 7.836, 17.087], [1.767, 9.289, 17.002], [1.123, 4.383, 16.143], [3.283, 0.988, 16.721], [9.594, 9.936, 16.762], [0.134, 3.394, 14.523], [4.38, 6.736, 14.699], [7.306, 8.79, 18.628], [2.96, 0.063, 14.032]]}, "structure_after_r2SCAN": {"cell_angstrom": [10.5, 10.5, 30.0], "elements": "O Si O O O O Si O O O Si O O O Si O O Si O Si O Si O O O Si O Si Si O Si Si O O O O Si O O O O O Si O O O O O Si Si Si Si O O O O O O O O Si O O Si Si Si O O Si O Si O Hf O O O Hf Hf Hf O O O Hf Hf O O O Hf Hf O O Hf O O O O Hf O O Hf Hf Hf O O O O O O Hf O Hf O O O O O Hf O Hf Hf O Hf O Hf O O O O O O Hf O Hf O O O O O Hf Hf O O O O O Bi O O O La Bi Bi O O Bi Bi O Bi La O O O O O", "tags": "10101111011001011011101010001011110111000010000100101010010000010110110022222221112212211212111112211222112221112121212121212121221122121211121111111111111111111111", "positions_angstrom": [[8.047, 0.197, 13.36], [9.276, 6.598, 8.986], [1.254, 10.306, 10.457], [2.996, 5.014, 5.269], [6.714, 2.117, 11.124], [7.724, 8.121, 12.802], [9.139, 5.263, 11.648], [0.37, 0.864, 12.956], [1.563, 6.036, 7.0], [8.7, 6.261, 10.443], [0.083, 0.576, 11.342], [9.256, 2.443, 7.554], [2.486, 1.594, 8.994], [2.745, 3.798, 15.327], [8.118, 1.306, 7.443], [9.26, 1.29, 10.642], [5.079, 3.945, 12.16], [5.619, 5.34, 8.54], [3.589, 0.6, 11.387], [2.731, 0.322, 10.012], [7.457, 6.243, 14.733], [3.418, 9.474, 7.523], [6.799, 2.602, 13.663], [8.483, 7.932, 8.468], [7.324, 10.046, 10.933], [4.455, 5.193, 5.972], [5.246, 6.572, 5.61], [1.819, 4.564, 6.337], [6.755, 0.986, 13.992], [4.248, 5.209, 7.63], [4.02, 10.327, 12.773], [1.117, 3.642, 10.394], [5.464, 0.362, 13.268], [10.518, 4.565, 11.179], [0.328, 7.123, 8.933], [3.597, 6.142, 12.164], [8.223, 9.528, 12.19], [2.673, 4.202, 10.69], [0.644, 3.569, 8.841], [4.739, 2.2, 7.686], [10.146, 8.079, 6.559], [4.772, 8.794, 6.948], [8.493, 7.106, 13.861], [6.522, 4.073, 8.021], [7.016, 1.912, 6.409], [3.622, 9.763, 9.126], [6.17, 6.789, 8.068], [9.791, 9.564, 11.81], [5.922, 2.996, 6.93], [5.887, 7.631, 6.695], [7.673, 1.044, 10.393], [8.675, 8.676, 7.042], [4.034, 8.732, 12.512], [8.685, 10.321, 7.091], [1.043, 2.21, 11.123], [0.257, 4.085, 6.234], [2.465, 3.141, 6.858], [9.443, 6.123, 12.974], [2.119, 8.528, 7.376], [7.323, 1.287, 8.858], [10.026, 3.853, 7.687], [3.101, 0.407, 6.79], [5.366, 3.873, 5.67], [3.549, 7.359, 13.271], [0.922, 7.451, 7.439], [6.599, 3.305, 12.189], [2.126, 7.628, 13.984], [9.201, 5.213, 8.088], [4.064, 4.901, 11.244], [5.101, 5.326, 10.06], [3.167, 1.871, 7.538], [7.318, 8.254, 6.205], [9.666, 3.184, 22.832], [8.311, 10.188, 24.293], [3.061, 6.683, 24.303], [8.311, 6.683, 24.294], [9.679, 6.682, 22.826], [7.01, 4.931, 23.932], [9.679, 10.185, 22.824], [9.493, 6.793, 20.704], [4.092, 1.375, 18.758], [10.45, 3.502, 16.831], [1.764, 8.433, 23.933], [7.016, 8.434, 23.924], [9.924, 8.482, 18.68], [8.253, 1.448, 22.343], [5.861, 3.186, 24.361], [0.156, 3.233, 18.887], [8.301, 8.621, 20.089], [3.003, 4.926, 22.352], [1.096, 1.436, 15.288], [1.756, 1.436, 23.94], [9.489, 5.129, 18.754], [4.144, 10.189, 20.682], [6.608, 4.586, 19.246], [6.93, 10.102, 20.577], [5.528, 10.311, 19.031], [0.609, 3.184, 24.362], [5.532, 4.931, 22.548], [5.248, 3.143, 18.748], [2.759, 4.848, 20.261], [4.427, 6.684, 22.83], [0.283, 4.931, 22.55], [5.871, 6.689, 24.352], [1.52, 3.118, 20.459], [9.15, 3.214, 20.561], [3.015, 8.436, 22.348], [5.531, 1.438, 22.548], [4.415, 3.185, 22.839], [9.566, 1.409, 18.688], [2.682, 1.376, 20.192], [4.193, 6.582, 20.704], [5.872, 10.182, 24.354], [1.551, 1.664, 18.356], [5.542, 8.435, 22.536], [5.052, 3.048, 16.86], [7.01, 1.436, 23.931], [4.795, 10.061, 17.014], [4.426, 10.185, 22.832], [0.42, 10.308, 18.165], [3.052, 3.187, 24.321], [2.93, 8.359, 20.218], [8.254, 4.925, 22.344], [8.218, 5.164, 20.238], [0.62, 6.687, 24.357], [1.713, 10.042, 19.869], [3.06, 10.187, 24.304], [4.118, 3.155, 20.662], [0.283, 1.438, 22.549], [3.002, 1.447, 22.353], [5.431, 6.397, 19.004], [2.093, 7.703, 18.429], [1.758, 4.931, 23.939], [8.303, 3.186, 24.312], [1.645, 6.668, 20.668], [0.294, 8.434, 22.54], [5.616, 6.605, 17.033], [8.266, 8.436, 22.339], [8.247, 1.267, 20.235], [0.413, 6.681, 19.116], [9.495, 10.208, 20.71], [0.619, 10.181, 24.355], [4.577, 8.346, 18.915], [7.093, 6.947, 20.001], [6.915, 0.779, 15.574], [5.62, 5.386, 15.319], [1.443, 4.927, 18.65], [6.64, 1.671, 19.108], [4.076, 4.905, 18.734], [0.758, 9.495, 14.488], [1.848, 2.379, 13.371], [7.742, 9.351, 16.211], [9.42, 8.019, 14.816], [7.826, 4.331, 11.945], [9.647, 2.162, 15.396], [3.556, 8.352, 16.777], [1.847, 9.816, 16.776], [1.092, 4.924, 15.593], [3.31, 1.52, 16.409], [9.652, 10.33, 16.437], [0.17, 3.682, 14.098], [4.601, 7.019, 14.466], [7.341, 9.381, 18.317], [3.01, 0.244, 13.976]]}, "run_times": ["melt and quench of 2 cells with the learned potential PET-MAD, 64 runs (164 atoms): 2,636 to 8,797 s each on 4 vCPUs (AMD EPYC, Intel Xeon).", "r²SCAN relaxation, 127 runs (164 atoms): 116 to 1,249 s each on 16 vCPUs (AMD EPYC, Intel Xeon).", "HSE06 single point, 4 runs (164 atoms): 659 to 1,110 s each on 16 vCPUs (Intel Xeon)."]}